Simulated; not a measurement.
{"formula": "EuGe2O5", "space_group": "C2/c", "property": "band gap", "method": {"name": "HSE06, without phonons or spin–orbit coupling", "program": "our DFT code", "known_error": "In our tests on three rock-salt chalcogenides of divalent europium, HSE06's gap was 1 to 1.5 eV narrower than the measured one, and we have no test on its other compounds."}, "notes": ["The least direct gap is taken within one spin.", "With divalent europium this gap depends on the code: VASP's is usually about 0.3 eV narrower than our DFT code's.", "HSE06's band edges were sought on its k-mesh, at points where the ground state's bands lie at or near their edges, and where its own levels pointed to a narrower gap. So a place that symmetry doesn't fix is usually taken from those bands, and is only rough.", "HSE06 with spin–orbit coupling isn't set up here for magnets.", "Coordinates of k are in the reciprocal axes of the conventional cell.", "The remaining notes are on the crystal's structure and ground state.", "r²SCAN puts Eu's filled 4f levels too high, which narrows the gap of a compound of divalent Eu or closes it, and its volume can be 5% too small.", "Without a U, r²SCAN can turn an insulating oxide or halide with moments into a metal.", "r²SCAN can choose the wrong magnetic order in a metal."], "caution": "The crystal's structure or ground state is in some doubt; see the notes after the results.", "structure": {"cell": {"a": 6.699, "b": 9.022, "c": 6.939, "beta": 112.45}, "sites": [["Eu", "4e", 0, 0.3336, 0.25], ["Ge", "4a", 0, 0, 0], ["Ge", "4e", 0, 0.6881, 0.25], ["O", "4e", 0, 0.0646, 0.25], ["O", "8f", 0.1009, 0.1988, 0.6001], ["O", "8f", 0.1946, 0.4317, 0.926]], "relaxed_in": "r²SCAN", "starting_structure": "a guess, made by putting other elements into another crystal's structure, and relaxing or resizing it with learned potentials"}, "values": {"band_gap_eV": 0.23, "gap_type": "between opposite spins", "valence_top_at": "near k = (0, 0.5, 0)", "conduction_bottom_at": "Γ", "least_direct_gap_eV": 0.35, "least_direct_gap_at": "Γ", "band_gap_with_spin_orbit_eV": null}, "ground_state": {"method": "r²SCAN", "program": "our DFT code", "energy_above_hull_meV_per_atom": 20, "band_gap_eV": 0.0, "magnetic_order": "ferromagnetic", "kind_of_order_is_decided_in_this_method": false}, "notes_on_the_results": {"notes": ["The valence top is in the majority spin, and the conduction bottom in the other.", "The remaining notes are on the crystal's structure and ground state.", "Going by its formulas, the lowest mixture of competing phases holds more trivalent Eu than the crystal does. r²SCAN binds that ion too weakly, and so puts the crystal too low against that mixture.", "The magnetic order is undecided, since the lowest states are too close to rank with confidence."]}, "run_times": {"this_property": ["Our DFT code, HSE06 single point with band energies, 3 runs (16 atoms, 84 k-points, spin-polarised): from 83 s to 2.9 min (both of those: bands at 7 k-points) on 16 vCPUs (Intel Xeon), summing to 6.3 min.", "Our DFT code, PBEsol+U single point, 2 runs (16 atoms, 18 k-points, spin-polarised): 12 to 18 s each on 4 vCPUs (Intel Xeon).", "Our DFT code, PBEsol+U search for the lowest filling of the orbitals (16 atoms, 18 k-points, spin-polarised, light settings): 2.2 min on 4 vCPUs (Intel Xeon).", "Together these used 1.9 vCPU-hours."]}}